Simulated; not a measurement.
{"formula": "Ti5Co6Ni", "space_group": "Immm", "property": "magnetocrystalline anisotropy and orbital moments", "method": {"name": "r²SCAN with spin–orbit coupling, in the projected form, by second variation, summed by tetrahedra, without the spins' canting", "program": "dft", "known_error": "On 20 ferromagnetic metals in our tests, given their measured structures and orders, it had the measured easy direction for 16 and the anisotropy constant within a factor of two for 10, but another order can reverse its sign. r²SCAN has no unique form for spins that can tilt. On 60 random magnets with small cells, in the DFT code but with smearing, older PAW data and coarser k-meshes, the spin–orbit part in its multicollinear form, which we trust less, differed from the projected form's by a median of 21%, and had the other sign for 6."}, "notes": ["The anisotropy field is 2K/M, the magnetic hardness is √(K/μ₀M²), and the bound on the energy product is for a coercivity as large as that field.", "The anisotropy is for 0 K, and includes the dipolar energy. We haven't tested the orbital moments against measurements.", "An element's sites are numbered as they come in the structure.", "The remaining notes are on the crystal's structure and ground state.", "r²SCAN puts the magnetic metals Cr, Fe and Co too low in energy beside many of their compounds, so one that has been made can seem unstable, most of all where that element is among its competing phases.", "r²SCAN can give a metal moments that are too large, or that the real one lacks, and can choose the wrong order."], "structure": {"cell": {"a": 4.141, "b": 5.94, "c": 12.487}, "sites": [["Ti", "2a", 0, 0, 0], ["Ti", "4i", 0, 0, 0.3454], ["Ti", "4j", 0.5, 0, 0.1703], ["Co", "4h", 0, 0.2647, 0.5], ["Co", "8l", 0, 0.2474, 0.1687], ["Ni", "2d", 0.5, 0, 0.5]], "relaxed_in": "r²SCAN", "starting_structure": "a calculated one from the Alexandria database"}, "values": {"anisotropy_constant_MJ_per_m3": 0.038, "anisotropy_energy_meV_per_magnetic_atom": 0.0052, "easy_axis": "b", "hard_axis": "c", "direction_is_clear_of_the_k_point_error": true, "anisotropy_field_T": 0.23, "magnetic_hardness_parameter": 0.52, "bound_on_the_energy_product_kJ_per_m3": 36, "spin_magnetisation_T": 0.42, "orbital_moments_μB": {"spins along b": {"Ti1": -0.008, "Ti2": -0.015, "Ti3": -0.014, "Co1": 0.043, "Co2": 0.038, "Ni": 0.063}, "spins along a": {"Ti1": -0.013, "Ti2": -0.009, "Ti3": -0.012, "Co1": 0.044, "Co2": 0.039, "Ni": 0.069}}}, "ground_state": {"method": "r²SCAN", "program": "dft", "energy_above_hull_meV_per_atom": 56, "magnetic_order": "ferromagnetic"}, "notes_on_the_results": {"notes": ["Spin–orbit coupling is added to the collinear state by second variation. In r²SCAN the spin moments within atomic spheres are Ti1 −0.29, Ti2 −0.35, Ti3 −0.33, Co1 1.32, Co2 1.34, Ni 0.80 μB. The magnetic atoms are taken to be those of Co1, Co2 and Ni.", "The easiest direction is b. Spins along a cost 0.0052 meV per magnetic atom more, and along c, the hardest, 0.0068. The barrier between the first two is K = 0.0379 MJ/m³, to within about 0.0120 from the k-points and how they are summed.", "In meV per magnetic atom, the energy along a less that along b is made of +0.0016 from spin–orbit coupling in second variation with smearing, +0.0033 from removing the smearing and +0.0003 from the dipolar fields between the atoms (without a sample's shape). Half the change in each element's spin–orbit energy is Ti +0.0018, Co +0.0021, Ni −0.0022. That splits what two elements cause together equally between them, and would add up to the first part if second order were exact. The shares leave out what removing the smearing adds, so they are at best a rough guide to which element causes the anisotropy.", "Orbital moments are means over a site's atoms, projected on orthogonalised (Löwdin) atomic orbitals, in second variation, and positive where parallel to the atom's spin.", "The dipolar part is summed over the spin density of the run without spin–orbit coupling. It leaves out each atom's field on itself, taking an atom to be all the points that lie nearest to it. With touching spheres as the atoms, it would be +0.0005 meV per magnetic atom, in place of +0.0003.", "In its projected form, r²SCAN sees the spin density only along the direction that is being tested, so a tilt of the spins away from that direction has no exchange field. Symmetry lets the spins cant when they lie along some of these directions. The projected form leaves out the energy of that canting, which can exceed the whole anisotropy, and reverse its sign.", "The finest k-mesh has 1,944 points. The directions' energies are summed on it by tetrahedra, which have no smearing but converge more slowly with the k-mesh. The density, the spin and orbital moments and the elements' shares have a Gaussian smearing of 0.1 eV. The PAW data and the cutoff, of 561 eV, are the defaults of the DFT code."]}, "run_times": {"this_property": ["r²SCAN single point (12 atoms, 243 k-points, spin-polarised): 49 s on 4 vCPUs (Intel Xeon).", "NumPy and SciPy, dipolar sum over the spin density: 8 s on 4 vCPUs (Intel Xeon).", "r²SCAN single point with force-theorem magnetic anisotropy, continued from the converged state (12 atoms, 243 k-points, 1,944-point k-mesh for the non-self-consistent bands, spin-polarised): 7.4 min on 4 vCPUs (Intel Xeon).", "Together these used 33 vCPU-minutes."]}}